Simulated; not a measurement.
{"formula": "CuZn2AlSe4", "space_group": "I-42m", "property": "point defect", "of": {"defect": "Zn on Cu's site"}, "method": {"name": "r²SCAN supercell at one k-point, searched from several starting structures in PBEsol, corrected for its size, and set against HSE06's band edges", "program": "VASP 6.6.1, with our DFT code for the band edges and the permittivity, and pydefect 0.10.1 for the correction", "known_error": "This sort of defect wasn't checked systematically, but donors' levels deeper than 0.1 eV were 0.4 eV from measured ones on average, and anion vacancies' 0.6 eV; formation energies were 0.5 eV off for Schottky and Frenkel pairs, nearly all in halides, and a like calculation of neutral oxygen vacancies was 0.8 eV off."}, "notes": ["Charges from +1 to −1 were calculated, in a supercell of 48 atoms whose images lie 10.5 Å apart. There, at one mean-value k-point, away from Γ, VASP relaxed ten defect structures with PBEsol, and then, with r²SCAN, the best at each charge that the defect held. A relaxation stops, often at its first step in the second functional, once it is predicted to gain under 4 meV more in the first or 8 meV in the second, and that gain is counted. One that runs out of steps may have up to 50 meV left. The size correction (after Kumagai and Oba) uses a static permittivity of 9.3.", "Only the nearest neighbours are listed, so longer bonds may be left out.", "The remaining notes are on the crystal's structure and ground state.", "r²SCAN puts Cu's and Ag's filled d levels too high, so such a compound's gap is typically 0.6 to 1.1 eV too narrow, and can close."], "values": {"host_band_gap_eV": 2.24, "stable_charges": [1, 0], "transition_levels": [{"charges": "+1/0", "above_valence_band_eV": 2.21, "below_conduction_band_eV": 0.02, "kind": "shallow donor"}], "formation_energy_with_fermi_level_at_valence_band_top_eV": {"+1": -0.67, "0": 1.55, "-1": 4.37}, "formation_energy_with_fermi_level_in_mid_gap_eV": 0.45, "growth_for_these_energies": {"favours_the_defect": "most", "chemical_potentials_from_elements_at_0_K_eV": {"Zn": -0.91, "Cu": 0.0}, "in_equilibrium_with": ["elemental Cu", "solid ZnSe from the Materials Project", "solid ZnAl₂Se₄ from the Materials Project"]}, "opposite_growth": {"chemical_potentials_from_elements_at_0_K_eV": {"Zn": -1.38, "Cu": -0.1}, "in_equilibrium_with": ["solid ZnSe from the Materials Project", "solid Cu₂AlSe₃ from OQMD"], "adds_to_formation_energy_eV": 0.36}}, "structure": {"cell": {"a": 5.633, "c": 11.182}, "sites": [["Cu", "2a", 0, 0, 0], ["Zn", "4d", 0, 0.5, 0.25], ["Al", "2b", 0, 0, 0.5], ["Se", "8i", 0.2485, 0.2485, 0.3781]], "relaxed_in": "r²SCAN", "starting_structure": "a calculated one, made by putting other elements into a structure from the Materials Project or the Crystallography Open Database and relaxing it with the learned potential PET-OMat"}, "ground_state": {"method": "r²SCAN", "program": "our DFT code", "energy_above_hull_meV_per_atom": 0, "magnetic_order": "none"}, "notes_on_the_results": {"notes": ["Aligned by the mean electrostatic potential, HSE06's valence-band top lies 0.62 eV below r²SCAN's, and its conduction-band bottom 0.15 eV above r²SCAN's, whose gap is 1.47 eV with the supercell's settings. Unless it is said below, a deep level stays put while those edges move, so its depth changes by that edge's shift.", "The level (+1/0) is shallow: no deeper state of its electron was found by a search that began in PBEsol, and a hydrogen-like model with a calculated band mass of 0.15 free-electron masses binds it by roughly 0.024 eV. No negative state was found to be stable in the gap (though the crossing (+1/−1) lies only 0.28 eV inside the conduction band).", "At a charge of +1, it has 4 Se at 2.46 Å, where Cu had 4 Se at 2.42 Å.", "At a charge of −1 it or the atoms near it can rearrange, but the best such structure that was found misses being stable by 0.58 eV where it comes nearest: it has 1 Al at 2.50 Å, 3 Se at 2.54 to 2.63 Å and 2 Zn at 2.73 to 2.86 Å, where Cu had 4 Se at 2.42 Å (of which 1 Se is now 3.82 Å away), and lies 1.5 Å off the site.", "With the Fermi level less than 0.67 eV above the valence-band top its energy is below zero, so it would form until it had pushed the Fermi level back."]}, "run_times": {"this_property": ["Our DFT code, r²SCAN single point (8 atoms, 75 k-points): 11 s on 4 vCPUs (AMD EPYC).", "Our DFT code, HSE06 single point (8 atoms, 75 k-points): 30 s on 16 vCPUs (AMD EPYC).", "Our DFT code, r²SCAN single point with band energies (8 atoms, 5×5×5 k-mesh, bands at 4 k-points): 12 s on 4 vCPUs (AMD EPYC).", "Our DFT code, r²SCAN DFPT Γ-point phonons, permittivity and Born charges with their ground state (8 atoms, 147 k-points, further k-points of its own for the field's response): 46 s on 16 vCPUs (AMD EPYC).", "pydefect, finite-size charge corrections, 9 runs: 2 to 3 s each on 4 vCPUs (AMD EPYC), summing to 22 s.", "Its runs, timed or not, include those on the perfect crystal, and any on an element, but not those behind its hull of competing phases."]}}